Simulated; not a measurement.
{"formula": "ZrNb2Mo", "space_group": "Immm", "property": "relaxed structure and formation energy", "method": {"name": "r²SCAN", "program": "dft", "known_error": "On alloys and other crystals with few anions or none in our tests, it missed measured formation enthalpies by 0.05 eV per atom and volumes by 1.5% on average. Its competing phases and elements may have used any of our builds. Put on one zero, their energies agreed within 0.13 meV per atom in nine of ten, but about one magnetic run in fifty ended in another state."}, "notes": ["A learned potential took the relaxation's first steps, and DFT finished it. No distortion of lower symmetry was looked for, except any that an order of spins or orbitals brings, so the crystal may be unstable against one.", "The hull is built from a list of measured and predicted phases of these elements, in the same method. Most of those were relaxed by a learned potential and then loosely by DFT, which in a few left the potential's cell as it was.", "In our tests the cohesive energies of 22 transition metals missed by 0.4 eV per atom on average, and a compound carries its elements' errors in proportion.", "The states at the Fermi level are averaged over about 0.1 eV.", "The formation energy is relative to ω-Zr (lower in r²SCAN than its usual form), bcc Nb and bcc Mo.", "Our list of phases has no other structure of this formula, so none was compared."], "values": {"formation_energy_eV_per_atom": -0.014, "energy_above_hull_meV_per_atom": 61, "cohesive_energy_eV_per_atom": 6.06, "band_gap_eV": 0.0, "states_at_fermi_level_per_eV_per_atom": 1.07, "unenhanced_sommerfeld_coefficient_mJ_per_K2_per_mol_of_atoms": 2.51, "density_g_per_cm3": 8.39, "volume_Å3_per_atom": 18.45, "magnetic_order": "none", "dimensions_of_bonding": 3, "is_polar": false, "nearest_neighbours_Å": {"Nb–Mo": 2.74, "Zr–Mo": 2.89}, "neighbours": {"Zr": "4 Mo at 2.89 Å, 8 Nb (4 at 3.02 and 4 at 3.23 Å) and 2 Zr at 3.29 Å", "Nb": "4 Mo (2 at 2.74 and 2 at 3.47 Å), 6 Nb (4 at 2.91 and 2 at 3.29 Å) and 4 Zr (2 at 3.02 and 2 at 3.23 Å)", "Mo": "8 Nb (4 at 2.74 and 4 at 3.47 Å), 4 Zr at 2.89 Å and 2 Mo at 3.29 Å"}, "lowest_mixture_of_other_formulas": [{"formula": "Nb2Mo", "space_group": "I4/mmm", "share_of_atoms": 0.75, "formation_energy_eV_per_atom": -0.1, "structure_is_from": "Alexandria"}, {"formula": "Zr", "share_of_atoms": 0.25}], "energy_above_that_mixture_meV_per_atom": 61}, "structure": {"cell": {"a": 3.294, "b": 4.748, "c": 9.44}, "sites": [["Zr", "2a", 0, 0, 0], ["Nb", "4j", 0.5, 0, 0.2679], ["Mo", "2c", 0.5, 0.5, 0]], "relaxed_in": "r²SCAN", "before_relaxation": {"source": "a calculated one from the Alexandria database", "space_group": "Immm", "cell": {"a": 3.306, "b": 4.769, "c": 9.45}, "sites": [["Zr", "2a", 0, 0, 0], ["Nb", "4j", 0.5, 0, 0.2667], ["Mo", "2c", 0.5, 0.5, 0]]}}, "notes_on_the_results": {"notes": ["No lower state came from starting with parallel or opposed spins."]}, "run_times": {"relaxation_and_ground_state": ["The learned potential PET-MAD, first guess at the structure, which DFT may not use (4 atoms): 11 s on 4 vCPUs (AMD EPYC).", "r²SCAN single point, 16 runs: from 6 s (4 atoms, 432 k-points, light settings) to 32 s (8 atoms, 240 k-points, spin-polarised, light settings) on 4 vCPUs (AMD EPYC), summing to 3.4 min.", "r²SCAN relaxation (4 atoms, 480 k-points, 6 steps): 12 s on 4 vCPUs (AMD EPYC).", "r²SCAN relaxation (4 atoms, 2,880 k-points, 7 steps): 16 s on 16 vCPUs (AMD EPYC).", "r²SCAN single point with band energies (4 atoms, 648 k-points, bands at 438 k-points): 12 s on 4 vCPUs (AMD EPYC).", "Together these used 20 vCPU-minutes."]}}